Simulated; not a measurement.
{"formula": "CrFeB2", "space_group": "Amm2", "property": "magnetocrystalline anisotropy and orbital moments", "method": {"name": "r²SCAN with spin–orbit coupling, in the projected form, by second variation, summed by tetrahedra", "program": "dft", "known_error": "On 20 ferromagnetic metals in our tests, given their measured structures and orders, it had the measured easy direction for 16 and the anisotropy constant within a factor of two for 10, but another order can reverse its sign. r²SCAN has no unique form for spins that can tilt. On 60 random magnets with small cells, in the DFT code but with smearing, older PAW data and coarser k-meshes, the spin–orbit part in its multicollinear form, which we trust less, differed from the projected form's by a median of 21%, and had the other sign for 6. In the projected form, second variation came within 10% of self-consistent runs for 56 of the 58 of those that had both."}, "notes": ["The anisotropy field is 2K/M, the magnetic hardness is √(K/μ₀M²), and the bound on the energy product is for a coercivity as large as that field.", "The anisotropy is for 0 K, and includes the dipolar energy. We haven't tested the orbital moments against measurements.", "An element's sites are numbered as they come in the structure.", "The remaining notes are on the crystal's structure and ground state.", "r²SCAN can give a metal moments that are too large, or that the real one lacks, and can choose the wrong order."], "structure": {"cell": {"a": 2.948, "b": 2.923, "c": 7.63}, "sites": [["Cr", "2a", 0, 0, 0], ["Fe", "2b", 0.5, 0, 0.2864], ["B", "2a", 0, 0, 0.711], ["B", "2b", 0.5, 0, 0.5752]], "relaxed_in": "r²SCAN", "starting_structure": "a calculated one from the Alexandria database"}, "values": {"anisotropy_constant_MJ_per_m3": 0.095, "anisotropy_energy_meV_per_magnetic_atom": 0.0097, "easy_axis": "b", "hard_axis": "c", "direction_is_clear_of_the_k_point_error": true, "anisotropy_field_T": 0.24, "magnetic_hardness_parameter": 0.35, "bound_on_the_energy_product_kJ_per_m3": 144, "spin_magnetisation_T": 0.99, "orbital_moments_μB": {"spins along b": {"Cr": 0.009, "Fe": 0.036}, "spins along a": {"Cr": 0.01, "Fe": 0.029}}}, "ground_state": {"method": "r²SCAN", "program": "dft", "energy_above_hull_meV_per_atom": 0, "magnetic_order": "ferromagnetic"}, "notes_on_the_results": {"notes": ["Spin–orbit coupling is added to the collinear state by second variation. In r²SCAN the spin moments within atomic spheres are Cr 0.89, Fe 1.99, B1 −0.05, B2 −0.06 μB. The magnetic atoms are taken to be those of Cr and Fe.", "The easiest direction is b. Spins along a cost 0.0097 meV per magnetic atom more, and along c, the hardest, 0.0835. The barrier between the first two is K = 0.095 MJ/m³, to within about 0.043 from the k-points and how they are summed.", "In meV per magnetic atom, the energy along a less that along b is made of +0.0118 from spin–orbit coupling in second variation with smearing, +0.0011 from removing the smearing and −0.0032 from the dipolar fields between the atoms (without a sample's shape). Half the change in each element's spin–orbit energy is Cr +0.0333, Fe −0.0213, B +0.0001. That splits what two elements cause together equally between them, and would add up to the first part if second order were exact.", "Orbital moments are means over a site's atoms, projected on orthogonalised (Löwdin) atomic orbitals, in second variation, and positive where parallel to the atom's spin.", "The dipolar part is summed over the spin density of the run without spin–orbit coupling. It leaves out each atom's field on itself, taking an atom to be all the points that lie nearest to it. With touching spheres as the atoms, it would be −0.0034 meV per magnetic atom, in place of −0.0032.", "In its projected form, r²SCAN sees the spin density only along the direction that is being tested, so a tilt of the spins away from that direction has no exchange field.", "The finest k-mesh has 12,000 points. The directions' energies are summed on it by tetrahedra, which have no smearing but converge more slowly with the k-mesh. The density, the spin and orbital moments and the elements' shares have a Gaussian smearing of 0.1 eV. The PAW data and the cutoff, of 561 eV, are the defaults of the DFT code."]}, "run_times": {"this_property": ["r²SCAN single point (4 atoms, 1,500 k-points, spin-polarised): 15 s on 4 vCPUs (Intel Xeon).", "NumPy and SciPy, dipolar sum over the spin density: 1 s on 4 vCPUs (Intel Xeon).", "r²SCAN single point with force-theorem magnetic anisotropy, continued from the converged state (4 atoms, 1,500 k-points, 12,000-point k-mesh for the non-self-consistent bands, spin-polarised): 1.9 min on 4 vCPUs (Intel Xeon).", "Together these used 8.7 vCPU-minutes."]}}